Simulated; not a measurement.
{"formula": "K2Al2O(PO4)2", "space_group": "P-1", "property": "refractive index and optical absorption", "method": {"name": "r²SCAN by independent particles, moved to HSE06's gap, without excitons, local fields, phonons or spin–orbit coupling", "program": "dft", "known_error": "In our tests on 54 crystals with direct gaps over 1.2 eV, it missed the refractive index measured below the gap by 3% on average, while Abbe numbers were about a quarter too high, and absorption near the edge was often only half the measured."}, "notes": ["The onsets share the error of HSE06's gap. In our tests on 19 crystals other than halides to which it gave over 6 eV, HSE06 missed the measured gap, mostly an edge of absorption, by 0.65 eV on average, and was usually too narrow.", "The remaining notes are on the crystal's structure and ground state.", "The gap in r²SCAN is typically 20 to 30% too narrow, by our tests."], "structure": {"cell": {"a": 4.827, "b": 7.175, "c": 7.315, "alpha": 99, "beta": 105.49, "gamma": 109.92}, "sites": [["K", "2i", 0.1816, 0.8234, 0.6424], ["Al", "2i", 0.1672, 0.2398, 0.9764], ["P", "2i", 0.3702, 0.6645, 0.2441], ["O", "1a", 0, 0, 0], ["O", "2i", 0.0603, 0.6967, 0.2158], ["O", "2i", 0.28, 0.4285, 0.1994], ["O", "2i", 0.401, 0.2188, 0.5533], ["O", "2i", 0.4924, 0.7405, 0.0807]], "relaxed_in": "r²SCAN", "starting_structure": "a calculated one from the Open Quantum Materials Database"}, "values": {"refractive_index_at_long_wavelengths": 1.51, "electronic_permittivity": 2.28, "refractive_index_at_589_nm": 1.52, "refractive_index_at_589_nm_by_polarisation": {"at 29° from a": 1.52, "at 46° from c": 1.52, "at 44° from c": 1.53}, "birefringence_at_long_wavelengths": 0.012, "birefringence_at_589_nm": 0.012, "abbe_number": 82, "onset_of_direct_absorption_at_1_per_μm_eV": 7.53, "onset_above_band_gap_eV": 0.88, "onset_of_direct_absorption_at_10_per_μm_eV": 8.69, "direct_absorption_at_589_nm_per_μm": 0, "efficiency_of_an_ideal_solar_cell_0.5_μm_thick_by_direct_absorption_percent": 0.0}, "ground_state": {"method": "r²SCAN", "program": "dft", "energy_above_hull_meV_per_atom": 18, "magnetic_order": "none"}, "notes_on_the_results": {"notes": ["Every transition is moved up by 1.09 eV, which makes the least direct gap 6.89 eV, as in HSE06. The band gap in HSE06 is 6.65 eV, and without phonons nothing is absorbed between the two.", "The transition across r²SCAN's least direct gap, at Γ, is forbidden or nearly so: its Kane energy 2|p|²/m is under 0.01 eV. The first transition at that point whose mean Kane energy is 1 eV or more lies 1.57 eV higher.", "Direct absorption that is under 1 per μm, but can still matter in a thick piece, begins at the least direct gap of 6.89 eV.", "Some polarisation reaches 1 per μm at 7.40 eV, and at 7.95 eV all of them do, a spread of 0.55 eV. The first polarisation lies at 21° from a and the last nearly perpendicular to the ac plane, 78° apart.", "Up to 14 eV, the mean ε₂, smoothed by 0.1 eV, has peaks of 2.5 at 11.7 eV and 2.2 at 13.6 eV."]}, "run_times": {"this_property": ["HSE06 single point with band energies (15 atoms, 24 k-points, bands at 4 k-points): 12 s on 16 vCPUs (Intel Xeon).", "r²SCAN single point with independent-particle optics (15 atoms, 90 k-points, 95 bands, k·p interpolation between the k-points): 2.1 min on 4 vCPUs (Intel Xeon).", "r²SCAN single point with independent-particle optics (15 atoms, 90 k-points, 1 k-point for the optics, 33 empty bands): 48 s on 4 vCPUs (Intel Xeon).", "Together these used 15 vCPU-minutes."]}}